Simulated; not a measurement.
{"formula": "Co2Sn3", "space_group": "R-3c", "property": "magnetic moments under pressure", "method": {"name": "r²SCAN, from cells of slightly less and more volume with the shape and atoms relaxed, at 0 K", "program": "dft", "known_error": "In our tests of r²SCAN on three strongly magnetic metals, the net moment's fall with pressure was within 12% of the measured one in two of them, but three times too small in YFe₂, and in 29 crystals whose d ln m/d ln V was 1 or more, another meta-GGA found no magnetic order in half, and typically differed by a factor of two in the rest."}, "notes": ["The values leave out spin–orbit coupling.", "The remaining notes are on the crystal's structure and ground state.", "r²SCAN puts the magnetic metals Cr, Fe and Co too low in energy beside many of their compounds, so one that has been made can seem unstable, most of all where that element is among its competing phases. r²SCAN puts grey tin, the reference for Sn, about 0.1 eV per atom too far below white tin, the metal (against the real difference in Mehl et al., arXiv:2010.07168). So a metal's formation energy can be about 0.1 eV too high for each Sn atom, as our fit to measured intermetallics also finds, with a wide scatter. That changes its energy above the hull only where elemental Sn is a competing phase.", "r²SCAN can give a metal moments that are too large, or that the real one lacks, and can choose the wrong order."], "caution": "Some of these results are doubtful; see the notes after them.", "structure": {"cell": {"a": 6.174, "c": 17.615}, "sites": [["Co", "12c", 0, 0, 0.1709], ["Sn", "18e", 0.3523, 0, 0.25]], "relaxed_in": "r²SCAN", "starting_structure": "a calculated one from the Open Quantum Materials Database"}, "values": {"log_moment_slope_with_log_volume": 3.42, "hydrostatic_bulk_modulus_GPa": 86.1}, "ground_state": {"method": "r²SCAN", "program": "dft", "energy_above_hull_meV_per_atom": 152, "magnetic_order": "ferromagnetic"}, "notes_on_the_results": {"notes": ["With 2% less and more volume (steps of 0.02 in ln V), and the shape and atoms relaxed, in the same magnetic order, the pressure changes by +1.84 and −1.61 GPa, which is a bulk modulus of 86.1 GPa. Each 1% of volume changes a by 0.34% and c by 0.32%.", "The integral of the spin density's size, which is 0.44 μB per atom, changes by −6.36% when squeezed and by +7.30% when stretched, so d ln m/d ln V is 3.42. The net moment changes by −0.098 and +0.115 μB per formula unit.", "In this method a strain lowers the structure's energy, so it is mechanically unstable, and these results are for it with its symmetry kept.", "The remaining notes are on the crystal's structure and ground state.", "Another structure of this formula, one from Alexandria in space group C2/c, lies 13 meV per atom below the crystal."]}, "run_times": {"this_property": ["r²SCAN relaxation in a fixed cell, 5 runs (10 atoms, 448 k-points, spin-polarised): from 18 s (3 steps) to 35 s (1 step) on 16 vCPUs, summing to 2.2 min."]}}